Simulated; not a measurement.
{"formula": "MgAg3Al3", "space_group": "R-3", "property": "plasma frequency and Fermi velocity", "method": {"name": "r²SCAN", "program": "The DFT code and BoltzTraP2 26.3.1", "known_error": "In our tests on 28 metals, its plasma frequencies missed the measured ones by 13% in the median and were mostly too high, most of all in the magnets Fe and FeSn, at 1.7 and 2.6 times the measured."}, "notes": ["BoltzTraP2 interpolated the bands from 9160 irreducible k-points. The sums over the Fermi surface are at 300 K, without spin–orbit coupling. The plasma frequency is Drude's, unscreened. All electrons are taken to have one mean free path λ, which isn't calculated. Correlations that make electrons heavier are left out."], "values": {"plasma_frequency_eV": 5.44, "rms_fermi_velocity_1e5_m_per_s": 9.31, "resistivity_times_mean_free_path_1e-16_ohm_m2": 16.4, "lowest_plasma_frequency_eV": 5.25, "highest_plasma_frequency_eV": 5.81, "resistivity_times_mean_free_path_along_best_axis_1e-16_ohm_m2": 14.3, "resistivity_times_mean_free_path_along_worst_axis_1e-16_ohm_m2": 17.7}, "structure": {"cell": {"a": 7.628, "c": 15.736}, "sites": [["Mg", "6c", 0, 0, 0.169], ["Ag", "18f", 0.0017, 0.3152, 0.5501], ["Al", "18f", -0.0007, 0.668, 0.9544]], "relaxed_in": "r²SCAN", "starting_structure": "a calculated one from the Alexandria database"}, "ground_state": {"method": "r²SCAN", "program": "dft", "energy_above_hull_meV_per_atom": 50, "magnetic_order": "none"}, "notes_on_the_results": {"notes": ["The plasma frequency is 5.25 eV in the ab plane and 5.81 along c, with a root mean square of 5.44. On their own k-mesh, these sums have 0.25 states per eV and atom at the Fermi level.", "The resistivity times λ is 17.7 × 10⁻¹⁶ Ω m² in the ab plane and 14.3 along c, with a harmonic mean of 16.4."]}, "run_times": {"this_property": ["r²SCAN single point with band energies, 22 runs (14 atoms, 162 k-points): from 10 s (bands at 56 k-points) to 2.2 min (bands at 1,017 k-points) on 16 vCPUs (Intel Xeon), summing to 20 min.", "BoltzTraP2, band interpolation and Boltzmann transport, 5 runs (14 atoms, 5 bands): from 8 s (56 irreducible k-points) to 49 s (2,892 irreducible k-points) on 4 vCPUs (AMD EPYC), summing to 95 s.", "BoltzTraP2, band interpolation and Boltzmann transport (14 atoms, 5 bands, 9,160 irreducible k-points): 6.6 min on 32 vCPUs (AMD EPYC).", "Together these used 9.0 vCPU-hours."]}}